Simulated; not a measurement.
{"formula": "Sb2Se3", "space_group": "Pnma", "property": "the electronic and static permittivities, Born charges and optical vibrations at Γ", "method": {"name": "the dielectric response, starting from the crystal as relaxed in B3LYP", "program": "our DFT code", "as_run": ["Our DFT code calculated the response to a field and the vibrations at Γ by perturbation theory in B3LYP, for the relaxed crystal. The force constants come from a coarser k-mesh than usual, and are corrected by the change that r²SCAN shows between the two."], "in_general": "Perturbation theory gives the electronic permittivity and, except in most magnets, the Born charges. Where it can't take the ground state's functional, another stands in. Harmonic vibrations give the ions' part. Against measurements, r²SCAN's electronic permittivity was typically 5% off (HSE06's 2%), at worst 31% high or 66% low, and the top frequency 3%. Across 120 crystals, r²SCAN's static permittivity was typically 4% off below 20, and 21% above. Our DFT code gives the electrons' response and force constants. A repeat uses VASP. Our own scripts take slopes where runs give only forces or Berry phases, impose symmetry and sum rules, find the modes, and apply Gonze and Lee's formulas."}, "notes": ["Our DFT code calculated the response to a field and the vibrations at Γ by perturbation theory in B3LYP, for the relaxed crystal. The force constants come from a coarser k-mesh than usual, and are corrected by the change that r²SCAN shows between the two."], "caution": "Some of these results are doubtful; see the notes after them.", "values": {"electronic_permittivity": null, "static_permittivity": null, "refractive_index": null, "birefringence": null, "lowest_optical_vibration_at_Γ_in_cm⁻¹": null, "highest_vibration_at_Γ_without_the_longitudinal_shift_in_cm⁻¹": null, "highest_vibration_at_Γ_with_the_longitudinal_shift_in_cm⁻¹": null}, "structure": {"cell": {"a": 14.204, "b": 4.051, "c": 12.209}, "sites": [["Sb", "4c", 0.0517, 0.25, 0.1687], ["Sb", "4c", 0.3787, 0.25, 0.9642], ["Se", "4c", 0.0438, 0.25, 0.6242], ["Se", "4c", 0.1871, 0.25, 0.3178], ["Se", "4c", 0.3729, 0.25, 0.5546]], "relaxed_in": "B3LYP", "starting_structure": "a measured one from the Crystallography Open Database"}, "notes_on_the_results": {"notes": ["This tool's values are printed only as calculated, and are too unsure to count as results. The response to a field didn't converge with the k-points of our usual mesh, and a run on a finer one gave no result.", "Electronic permittivity ε∞, with the ions held: 4.69 along a, 11.10 along b and 8.01 along c, with a mean of 7.93. Well below the gap and above the vibrations, the mean gives a refractive index of 2.817, and the birefringence is 1.168.", "Born charges in e, as means over directions: Sb1 +3.06 (principal values +0.56, +4.30 and +4.31), Sb2 +3.87 (principal values +1.29, +3.43 and +6.91), Se1 −2.37 (principal values −3.59, −2.76 and −0.77), Se2 −2.36 (principal values −3.73, −2.83 and −0.52), Se3 −2.20 (principal values −3.90, −2.08 and −0.62).", "The static permittivity is too unsure to count as a result. It rests on a polar vibration so soft, at 22 cm⁻¹, that a small error in the forces would change it by more than a fifth. As calculated, the static permittivity would be 6.21 along a, 271 along b and 28.2 along c, with a mean of 102.", "Optical vibrations at Γ, without the longitudinal shift, run from 7i to 238 cm⁻¹, and number 57. The lowest one's kinetic energy is 59% Sb and 41% Se, and the highest one's 58% Se and 42% Sb. With the field that a long polar wave brings, the highest frequency in any direction is 239 cm⁻¹.", "By site, the lowest vibration's kinetic energy is 38% Sb2, 20% Sb1, 14% Se2, 14% Se1 and 13% Se3."], "on_the_method": {"caveats": ["This tool's values are printed only as calculated, and are too unsure to count as results.", "The static permittivity is too unsure to count as a result. It rests on a polar vibration so soft, at 22 cm⁻¹, that a small error in the forces would change it by more than a fifth.", "Its layers, chains or molecules are all but unbound in this functional, so its volume probably depends on where the relaxation stopped."]}}, "run_times": {"this_calculation": ["Our DFT code, B3LYP DFPT Γ-point phonons with their ground state (20 atoms, 6 k-points): 31 min on 32 vCPUs (Intel Xeon).", "Our DFT code, r²SCAN DFPT Γ-point phonons with their ground state, 2 runs (20 atoms): 3.6 min (6 k-points) and 20 min (40 k-points) on 16 vCPUs (AMD EPYC).", "Our DFT code, B3LYP single point (20 atoms, 12 k-points): 6.3 min on 16 vCPUs (AMD EPYC).", "Our DFT code, B3LYP DFPT permittivity and Born charges with their ground state (20 atoms, 12 k-points): 32 min on 32 vCPUs (AMD EPYC).", "Our DFT code, r²SCAN DFPT permittivity and Born charges with their ground state, 2 runs (20 atoms): 4.3 min (12 k-points) and 15 min (40 k-points, 648-point k-mesh for the field's response in a reduced basis) on 16 vCPUs.", "Our DFT code, B3LYP DFPT permittivity and Born charges with their ground state, unfinished (20 atoms, 48 k-points): 10 h on 32 vCPUs (AMD EPYC).", "Together these used 367 vCPU-hours."]}}